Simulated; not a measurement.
{"material": "amorphous Sc₀.₇Zr₀.₃O₁.₆₅ on 4H-SiC", "family": "amorphous insulators on GaN and silicon carbide", "design": {"channel": "4H-SiC", "host": "Sc", "guest": "Zr", "share": 0.3, "nitrogen": 0}, "what": "one cell of amorphous Sc₀.₇Zr₀.₃O₁.₆₅", "formula": "Sc28Zr12O66", "method": "Quenched from the melt with the learned potential PET-MAD, which also gave the vibrations, and relaxed with its cell in r²SCAN (our DFT code). The gap with vibrations is from one snapshot, so its difference from the gap at rest is noisy. A gap is at Γ. It passes over one filled level for every 20 anions, and up to as many empty ones that are spread over fewer than ten atoms. The optical permittivity is from r²SCAN in VASP.", "check_against_measurements": {"summary": "Barriers for holes were compared with 18 photoemission values from three groups, mostly of simple oxides on GaN. A change of insulator within one group's values was 0.63 eV off, against 1.03 eV for predicting no change, but among the metal oxides alone it was hardly better than predicting no change. Barriers for electrons failed the same check (1.6 eV off, no better than no change), and oxynitrides, the interface's own dipole and the other properties are unchecked.", "properties": {"barrier for holes": {"bar": "missed, with an error in a change of 0.63 eV, where 0.5 was allowed and predicting no change gives 1.03", "least_change_taken_as_resolved": "0.65 eV"}}, "failed": {"barrier for electrons": "an error in a change of 1.63 eV, against a bar of 0.50 and 1.60 for predicting no change"}}, "known_limit": "Against 12 measured cases on GaN and SiC, ten of this method's conduction edges were within about 0.8 eV, as often high as low. MgO's was about 3 eV too low, and that of an oxide of Al and Ti 1.5 eV too high. So a change in the barrier for electrons between insulators was no better than predicting none.", "caveats": ["By our own rule, a cell is partly crystallised if its cations' strongest Bragg peak is over half a perfect crystal's. Glassy ones have 0.15 to 0.4 of it, and some lie between.", "The hybrid's gaps of these glasses can miss those of real films by about 2 eV either way. Silica's is 9.9 eV against a measured 8.9 (Afanas'ev and Stesmans, 2000), and MgO's barriers on GaN are 2.3 eV for holes and 0.1 for electrons, against a measured 1.2 and 2.8 (Supardan and colleagues, 2019)."], "quench_ps": 14.7, "partly_crystallised": false, "density_g_cm3": 4.225, "optical_permittivity_zz": 4.257, "gap_ev": {"r2scan": 4.091, "hse06": 5.23, "dielectric_dependent_pbe0": 5.846, "dielectric_dependent_pbe0_with_vibrations": 5.503}, "cations": {"Sc": {"anions_around": 5.929, "median_bond_angstrom": 2.117}, "Zr": {"anions_around": 6.333, "median_bond_angstrom": 2.109}}, "largest_force_left_ev_angstrom": 0.062, "structure_from_learned_potential": {"lattice_angstrom": [[11.038, 0.0, 0.0], [0.0, 11.038, 0.0], [0.0, 0.0, 11.038]], "sites_fractional": [["O", 0.2982, 0.4783, 0.1467], ["O", 0.1302, 0.7234, 0.221], ["O", 0.7506, 0.9078, 0.4089], ["O", 0.3874, 0.9523, 0.7955], ["O", 0.0236, 0.3478, 0.738], ["O", 0.31, 0.7757, 0.073], ["Zr", 0.8109, 0.9263, 0.2282], ["Zr", 0.9205, 0.5969, 0.9509], ["Sc", 0.2106, 0.7123, 0.4986], ["O", 0.955, 0.4373, 0.0322], ["Sc", 0.7221, 0.2826, 0.2139], ["O", 0.1477, 0.8103, 0.8273], ["O", 0.5581, 0.754, 0.4235], ["Zr", 0.016, 0.3227, 0.3379], ["Zr", 0.3973, 0.0874, 0.9272], ["O", 0.0666, 0.4845, 0.2604], ["Sc", 0.6622, 0.6214, 0.2067], ["Zr", 0.1946, 0.9698, 0.7308], ["O", 0.5908, 0.5006, 0.822], ["O", 0.2439, 0.4311, 0.8515], ["Sc", 0.7745, 0.4475, 0.4363], ["Sc", 0.4859, 0.8102, 0.0776], ["Sc", 0.4769, 0.618, 0.5228], ["O", 0.9225, 0.3585, 0.5151], ["O", 0.3581, 0.2439, 0.546], ["O", 0.489, 0.658, 0.182], ["Sc", 0.7205, 0.5799, 0.7387], ["O", 0.1852, 0.5575, 0.6361], ["O", 0.57, 0.798, 0.9194], ["O", 0.515, 0.0332, 0.3735], ["Sc", 0.6583, 0.1073, 0.0226], ["O", 0.0171, 0.9633, 0.6854], ["O", 0.7477, 0.6011, 0.0442], ["O", 0.868, 0.8057, 0.5929], ["Zr", 0.2156, 0.1405, 0.476], ["O", 0.3241, 0.1793, 0.0789], ["Sc", 0.6634, 0.4398, 0.9793], ["O", 0.1147, 0.9589, 0.122], ["O", 0.8446, 0.1853, 0.7753], ["Sc", 0.1491, 0.1272, 0.0765], ["O", 0.8216, 0.0793, 0.5672], ["O", 0.795, 0.6351, 0.3469], ["O", 0.6221, 0.438, 0.1711], ["Zr", 0.7287, 0.7373, 0.495], ["Sc", 0.9921, 0.5123, 0.6191], ["Sc", 0.4343, 0.8873, 0.4619], ["Sc", 0.4263, 0.1129, 0.231], ["O", 0.3765, 0.6358, 0.814], ["O", 0.8102, 0.5626, 0.5801], ["O", 0.3176, 0.01, 0.576], ["Zr", 0.91, 0.307, 0.8993], ["O", 0.2608, 0.0602, 0.3166], ["Sc", 0.1282, 0.4273, 0.0964], ["Sc", 0.4458, 0.3721, 0.1471], ["O", 0.6077, 0.6956, 0.6456], ["O", 0.7741, 0.1006, 0.2766], ["O", 0.4264, 0.2888, 0.3174], ["O", 0.5842, 0.1014, 0.8531], ["O", 0.0279, 0.1283, 0.4478], ["O", 0.3766, 0.224, 0.7973], ["O", 0.5968, 0.4969, 0.4448], ["O", 0.8525, 0.3869, 0.2842], ["Sc", 0.4742, 0.78, 0.7631], ["Sc", 0.9629, 0.2054, 0.6212], ["O", 0.1272, 0.8782, 0.486], ["O", 0.6782, 0.2763, 0.3972], ["O", 0.962, 0.8664, 0.3126], ["O", 0.3199, 0.571, 0.4211], ["Zr", 0.722, 0.0514, 0.7292], ["O", 0.7847, 0.9883, 0.0543], ["Sc", 0.7493, 0.8149, 0.9717], ["Zr", 0.514, 0.3289, 0.4733], ["O", 0.7986, 0.9251, 0.8196], ["Zr", 0.1979, 0.6098, 0.8195], ["O", 0.0422, 0.6225, 0.4713], ["O", 0.3677, 0.7619, 0.5939], ["O", 0.4861, 0.999, 0.0717], ["O", 0.8178, 0.4567, 0.848], ["Sc", 0.1563, 0.8989, 0.2963], ["O", 0.004, 0.6196, 0.7729], ["O", 0.5872, 0.9756, 0.6114], ["Sc", 0.9893, 0.6457, 0.3076], ["O", 0.4907, 0.3688, 0.9748], ["Sc", 0.3112, 0.6488, 0.2216], ["O", 0.8031, 0.7019, 0.835], ["O", 0.5694, 0.1997, 0.1523], ["O", 0.1472, 0.1526, 0.6625], ["O", 0.7606, 0.2688, 0.0175], ["O", 0.1157, 0.6042, 0.9881], ["Sc", 0.1839, 0.2618, 0.8089], ["Sc", 0.9536, 0.9418, 0.5006], ["Sc", 0.9414, 0.8126, 0.7603], ["Sc", 0.4506, 0.1126, 0.6581], ["O", 0.5934, 0.2028, 0.5888], ["Sc", 0.2703, 0.4367, 0.5325], ["O", 0.6852, 0.8068, 0.1612], ["O", 0.0913, 0.2546, 0.1916], ["O", 0.2088, 0.0702, 0.8889], ["O", 0.9374, 0.7725, 0.0167], ["O", 0.436, 0.4518, 0.6129], ["Zr", 0.6782, 0.0849, 0.4451], ["Sc", 0.1284, 0.7945, 0.04], ["O", 0.3117, 0.8044, 0.3524], ["Sc", 0.4281, 0.4297, 0.8153], ["O", 0.1613, 0.3234, 0.451], ["O", 0.0781, 0.2521, 0.9572]]}, "structure_after_r2scan": {"lattice_angstrom": [[11.204, 0.006, -0.034], [0.006, 10.858, 0.104], [-0.034, 0.104, 11.016]], "sites_fractional": [["O", 0.2999, 0.4821, 0.1497], ["O", 0.1337, 0.7238, 0.2232], ["O", 0.7499, 0.9054, 0.4049], ["O", 0.3886, 0.9532, 0.7949], ["O", 0.0217, 0.347, 0.7394], ["O", 0.3109, 0.7818, 0.0763], ["Zr", 0.8116, 0.9262, 0.2256], ["Zr", 0.9206, 0.5958, 0.9508], ["Sc", 0.2132, 0.7116, 0.5005], ["O", 0.9624, 0.4308, 0.0264], ["Sc", 0.7237, 0.2815, 0.2119], ["O", 0.1502, 0.8101, 0.8284], ["O", 0.5583, 0.755, 0.4234], ["Zr", 0.0149, 0.3172, 0.3389], ["Zr", 0.3957, 0.0919, 0.9258], ["O", 0.0614, 0.4878, 0.2638], ["Sc", 0.6637, 0.6208, 0.2077], ["Zr", 0.1971, 0.9695, 0.7328], ["O", 0.5864, 0.5091, 0.8261], ["O", 0.2422, 0.4283, 0.8607], ["Sc", 0.7766, 0.4437, 0.4368], ["Sc", 0.4859, 0.8107, 0.0757], ["Sc", 0.4783, 0.6165, 0.5241], ["O", 0.9265, 0.3577, 0.5147], ["O", 0.36, 0.2423, 0.541], ["O", 0.4906, 0.6579, 0.1839], ["Sc", 0.7201, 0.578, 0.7391], ["O", 0.1865, 0.5528, 0.6384], ["O", 0.5712, 0.7975, 0.9189], ["O", 0.5163, 0.0329, 0.3717], ["Sc", 0.6514, 0.1087, 0.0209], ["O", 0.0184, 0.9667, 0.6827], ["O", 0.7528, 0.601, 0.0461], ["O", 0.8658, 0.806, 0.5926], ["Zr", 0.2156, 0.1391, 0.4759], ["O", 0.3249, 0.1843, 0.0776], ["Sc", 0.6629, 0.4409, 0.9783], ["O", 0.1111, 0.9596, 0.1242], ["O", 0.8378, 0.1896, 0.7677], ["Sc", 0.1516, 0.1286, 0.0792], ["O", 0.8201, 0.0778, 0.5637], ["O", 0.7961, 0.633, 0.3472], ["O", 0.6214, 0.4387, 0.1681], ["Zr", 0.727, 0.735, 0.4953], ["Sc", 0.9929, 0.5132, 0.6199], ["Sc", 0.4359, 0.8885, 0.4639], ["Sc", 0.426, 0.114, 0.23], ["O", 0.3724, 0.6358, 0.8173], ["O", 0.8104, 0.5592, 0.5815], ["O", 0.3179, 0.0083, 0.5767], ["Zr", 0.906, 0.3013, 0.8996], ["O", 0.2603, 0.0635, 0.3149], ["Sc", 0.1297, 0.438, 0.1058], ["Sc", 0.4465, 0.3744, 0.1446], ["O", 0.6074, 0.6948, 0.6453], ["O", 0.7781, 0.1018, 0.2758], ["O", 0.4293, 0.291, 0.3148], ["O", 0.5806, 0.1033, 0.8485], ["O", 0.0279, 0.1288, 0.4459], ["O", 0.3724, 0.2274, 0.7926], ["O", 0.6006, 0.4983, 0.4466], ["O", 0.8531, 0.3826, 0.2842], ["Sc", 0.4757, 0.7793, 0.7625], ["Sc", 0.9633, 0.2007, 0.6234], ["O", 0.1282, 0.8805, 0.4858], ["O", 0.6768, 0.2758, 0.3951], ["O", 0.9621, 0.8638, 0.3133], ["O", 0.3216, 0.5704, 0.423], ["Zr", 0.7165, 0.055, 0.7255], ["O", 0.78, 0.9906, 0.0521], ["Sc", 0.7486, 0.814, 0.9701], ["Zr", 0.5153, 0.3285, 0.4712], ["O", 0.7979, 0.9291, 0.8181], ["Zr", 0.196, 0.6082, 0.8213], ["O", 0.0435, 0.628, 0.4744], ["O", 0.3699, 0.7589, 0.5952], ["O", 0.4859, 0.0015, 0.0706], ["O", 0.8136, 0.4563, 0.8511], ["Sc", 0.1574, 0.8997, 0.2969], ["O", 0.0045, 0.6208, 0.7732], ["O", 0.5837, 0.9702, 0.6114], ["Sc", 0.9889, 0.652, 0.3101], ["O", 0.4936, 0.3611, 0.9726], ["Sc", 0.3153, 0.6524, 0.2261], ["O", 0.8031, 0.702, 0.8332], ["O", 0.5705, 0.1991, 0.1553], ["O", 0.1494, 0.1545, 0.662], ["O", 0.7577, 0.2685, 0.0172], ["O", 0.1152, 0.6064, 0.9916], ["Sc", 0.1781, 0.2615, 0.812], ["Sc", 0.9543, 0.9407, 0.4987], ["Sc", 0.9383, 0.8168, 0.7604], ["Sc", 0.4493, 0.1121, 0.6594], ["O", 0.594, 0.2001, 0.5888], ["Sc", 0.2728, 0.432, 0.5342], ["O", 0.6864, 0.8062, 0.1594], ["O", 0.0945, 0.2601, 0.1895], ["O", 0.2138, 0.0671, 0.8913], ["O", 0.9386, 0.7744, 0.0129], ["O", 0.4377, 0.4495, 0.6145], ["Zr", 0.6786, 0.0829, 0.4417], ["Sc", 0.1295, 0.7958, 0.0402], ["O", 0.3121, 0.8064, 0.3555], ["Sc", 0.4262, 0.4323, 0.8169], ["O", 0.1632, 0.3242, 0.4474], ["O", 0.0646, 0.2278, 0.9495]]}, "run_times": ["r²SCAN and HSE06 on the channel's crystal in our DFT code (8 atoms): 8 s on 16 vCPUs (Intel Xeon).", "melt, quench and vibrations of the glass with PET-MAD, 6 runs (106 atoms): 1,448 to 1,593 s each on 4 vCPUs (AMD EPYC, Intel Xeon).", "r²SCAN relaxation of the glass in our DFT code, 6 runs (106 atoms): 140 to 406 s each on 16 vCPUs (AMD EPYC, Intel Xeon).", "levels of the glass in our DFT code, once with HSE06 and twice with dielectric-dependent PBE0, 6 runs (106 atoms): 230 to 471 s each on 16 vCPUs (AMD EPYC, Intel Xeon).", "melt and quench of the insulator on the channel with PET-MAD, 10 runs (278 atoms): 584 to 1,831 s each on 16 vCPUs (AMD EPYC, Intel Xeon).", "r²SCAN relaxation of the stack in our DFT code, 10 runs (374 atoms): 157 to 409 s each on 16 vCPUs (AMD EPYC)."]}